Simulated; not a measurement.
{"formula": "Rb2MgHf2Se6", "space_group": "C2/m", "property": "relaxed structure and formation energy", "method": {"name": "r²SCAN+rVV10", "program": "dft"}, "notes": ["A learned potential took the relaxation's first steps, and DFT finished it. No distortion of lower symmetry was looked for, except any that an order of spins or orbitals brings, so the crystal may be unstable against one.", "The values with spin–orbit coupling rest on a further run, with no atom moved. All the others leave it out.", "The hull is built from a list of measured and predicted phases of these elements, in the same method. Most of those were relaxed by a learned potential and then loosely by DFT, which in a few left the potential's cell as it was.", "In our tests the cohesive energies of 22 transition metals missed by 0.4 eV per atom on average, and a compound carries its elements' errors in proportion.", "A label such as Se1 counts that element's sites, in the structure's order.", "The formation energy is relative to bcc Rb, hcp Mg, hcp Hf and trigonal Se.", "Our list of phases has no other structure of this formula, so none was compared.", "The gap in r²SCAN+rVV10 is typically 20 to 30% too narrow, by our tests.", "With spin–orbit coupling a gap in r²SCAN+rVV10 is usually too narrow, so it needn't be nearer the real one than the gap without."], "structure": {"cell": {"a": 6.726, "b": 11.644, "c": 8.347, "beta": 105.14}, "sites": [["Rb", "4g", 0, 0.164, 0], ["Mg", "2c", 0, 0, 0.5], ["Hf", "4h", 0, 0.3331, 0.5], ["Se", "4i", 0.284, 0, 0.312], ["Se", "8j", 0.2317, 0.1697, 0.6867]], "relaxed_in": "r²SCAN+rVV10", "before_relaxation": {"source": "a calculated one from the Alexandria database", "space_group": "C2/m", "cell": {"a": 6.788, "b": 11.784, "c": 8.485, "beta": 105.05}, "sites": [["Rb", "4g", 0, 0.164, 0], ["Mg", "2c", 0, 0, 0.5], ["Hf", "4h", 0, 0.3331, 0.5], ["Se", "4i", 0.2851, 0, 0.3147], ["Se", "8j", 0.2316, 0.1708, 0.6847]]}}, "values": {"formation_energy_eV_per_atom": -1.571, "energy_above_hull_meV_per_atom": 0, "cohesive_energy_eV_per_atom": 4.58, "band_gap_eV": 1.71, "gap_is_direct": false, "least_direct_gap_eV": 2.18, "density_g_per_cm3": 5.4, "volume_Å3_per_atom": 28.68, "magnetic_order": "none", "formation_energy_with_spin_orbit_eV_per_atom": -1.569, "band_gap_with_spin_orbit_eV": 1.55, "least_direct_gap_with_spin_orbit_eV": 2.02, "dimensions_of_bonding": 3, "is_polar": false, "nearest_neighbours_Å": {"Hf–Se": 2.67, "Mg–Se": 2.74, "Rb–Se": 3.37}, "neighbours": {"Rb": "6 Se (2 at 3.37, 2 at 3.38 and 2 at 3.39 Å)", "Mg": "6 Se (4 at 2.74 and 2 at 2.77 Å) [MgSe₆ octahedron]", "Hf": "6 Se (2 at 2.67 and 4 at 2.68 Å) [HfSe₆ octahedron]", "Se1": "2 Hf at 2.68 Å, 1 Mg at 2.77 Å and 2 Rb at 3.39 Å", "Se2": "2 Hf at 2.67 and 2.68 Å, 1 Mg at 2.74 Å and 2 Rb at 3.37 and 3.38 Å"}, "shortest_distances_of_other_pairs_Å": {"Rb–Rb": 3.82, "Mg–Hf": 3.88, "Hf–Hf": 3.88}, "lowest_mixture_of_other_formulas": [{"formula": "Rb2HfSe3", "space_group": "Pnma", "share_of_atoms": 0.545, "formation_energy_eV_per_atom": -1.569, "structure_is_from": "Alexandria"}, {"formula": "HfSe2", "space_group": "P-3m1", "share_of_atoms": 0.273, "formation_energy_eV_per_atom": -1.545, "structure_is_from": "the Materials Project"}, {"formula": "MgSe", "space_group": "Fm-3m", "share_of_atoms": 0.182, "formation_energy_eV_per_atom": -1.473, "structure_is_from": "the Materials Project"}], "energy_above_that_mixture_meV_per_atom": -26}, "notes_on_the_results": {"notes": ["Through its 6 Se, Mg shares edges with 6 Hf. Through its 6 Se, Hf shares edges with 3 Mg and 3 Hf. That count leaves out Rb.", "The relaxed crystal is itself among the listed phases, one from Alexandria.", "No moments survive from a start with parallel spins.", "The band gap is indirect, from Γ to the zone-boundary point k = (0, 1, 0). The least direct gap lies at the zone-boundary point k = (0.5, 0.5, −0.5). Here k is in the reciprocal axes of the conventional cell."], "on_the_method": {"known_error": "On compounds with a large volume per atom in our tests, it missed measured formation enthalpies by 0.06 eV per atom and volumes by 1.7% on average. Its competing phases and elements may have used any of our builds. Put on one zero, their energies agreed within 0.13 meV per atom in nine of ten, but about one magnetic run in fifty ended in another state."}}, "run_times": {"relaxation_and_ground_state": ["The learned potential PET-MAD, first guess at the structure, which DFT may not use (11 atoms): 15 s on 4 vCPUs (AMD EPYC).", "r²SCAN+rVV10 single point, 2 runs (11 atoms): 11 s (3×3×3 k-mesh) and 53 s (30 k-points, spin-polarised) on 4 vCPUs (Intel Xeon).", "r²SCAN+rVV10 single point (11 atoms, 135 k-points): 20 s on 16 vCPUs (Intel Xeon).", "r²SCAN+rVV10 relaxation (11 atoms, 30 k-points, 5 steps): 6 s on 16 vCPUs (AMD EPYC).", "r²SCAN+rVV10 single point with band energies, 3 runs (11 atoms, 30 k-points): from 6 s (bands at 36 k-points) to 8 s (bands at 34 k-points) on 16 vCPUs (AMD EPYC), summing to 21 s.", "r²SCAN+rVV10+SOC single point with band energies, 2 runs (11 atoms, 3×3×3 k-mesh): 8 s (bands at 11 k-points) and 8 s (with a search for the band edges over many further k-points) on 16 vCPUs (AMD EPYC).", "Together these used 22 vCPU-minutes."]}}